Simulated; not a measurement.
{"formula": "AlP3O9", "space_group": "P2_1/c", "property": "dielectric response", "method": {"name": "r²SCAN perturbation theory, at 0 K", "program": "dft", "known_error": "In our tests against measurements, in r²SCAN, electronic permittivities of main-group and closed-shell compounds were typically 4% too high (65 crystals), and static ones under 20 were 4% off (85, mostly measured at room temperature)."}, "notes": ["The indices and the reflectance, at normal incidence, hold well below the gap and above the vibrations, and the polarisability is by Clausius and Mossotti's relation. A single permittivity is a mean over directions, and the single index and the reflectance follow from the mean electronic permittivity. The principal indices are listed lowest first, and the birefringence is their spread.", "Tensors have x along a and y in the plane of a and b, and a Born tensor is that of the atom at its site's listed position, with a row for each direction of the field. An element's sites are numbered in the structure's order.", "The listed frequencies are harmonic, at Γ and transverse, with each degenerate set given once. Stability away from Γ wasn't calculated.", "The remaining notes are on the crystal's structure and ground state.", "The gap in r²SCAN is typically 20 to 30% too narrow, by our tests."], "structure": {"cell": {"a": 6.108, "b": 15.115, "c": 8.218, "beta": 105.13}, "sites": [["Al", "4e", 0.1149, 0.1381, 0.3768], ["P", "4e", 0.1451, 0.0443, 0.718], ["P", "4e", 0.2013, 0.1627, 0.017], ["P", "4e", 0.4154, 0.6128, 0.2096], ["O", "4e", 0.0548, 0.0151, 0.3395], ["O", "4e", 0.0655, 0.1542, 0.142], ["O", "4e", 0.1497, 0.0764, 0.9024], ["O", "4e", 0.1652, 0.1216, 0.6111], ["O", "4e", 0.1746, 0.2416, 0.9076], ["O", "4e", 0.1945, 0.6581, 0.1447], ["O", "4e", 0.3743, 0.5121, 0.2536], ["O", "4e", 0.4226, 0.1148, 0.3972], ["O", "4e", 0.4656, 0.1523, 0.1084]], "relaxed_in": "r²SCAN", "starting_structure": "a measured one from the Crystallography Open Database"}, "values": {"static_permittivity": 4.28, "electronic_permittivity": 2.21, "ionic_permittivity": 2.08, "refractive_index": 1.49, "principal_refractive_indices": [1.477, 1.484, 1.496], "birefringence": 0.02, "reflectance_below_the_gap": 0.038, "electronic_polarisability_Å3_per_formula_unit": 12.5, "static_permittivity_tensor": [[4.07, 0, 0.08], [0, 4.27, 0], [0.08, 0, 4.51]], "electronic_permittivity_tensor": [[2.18, 0, 0.01], [0, 2.2, 0], [0.01, 0, 2.24]], "born_charges_e": [{"site": "Al", "mean": 3.33, "tensor": [[3.44, 0.35, -0.32], [0.35, 3.33, -0.21], [-0.14, 0.22, 3.24]]}, {"site": "P1", "mean": 3.52, "tensor": [[3.02, -0.03, 0.2], [-0.47, 3.67, 0.56], [-0.17, -0.01, 3.88]]}, {"site": "P2", "mean": 3.62, "tensor": [[3.02, -0.21, -0.05], [-0.27, 3.75, -0.25], [0.31, 0.4, 4.09]]}, {"site": "P3", "mean": 3.44, "tensor": [[4.01, 0.72, 0.41], [0.37, 3.13, 0.03], [0.26, 0.29, 3.19]]}, {"site": "O1", "mean": -1.47, "tensor": [[-1.45, -0.62, -0.2], [-0.44, -1.73, -0.21], [-0.19, -0.19, -1.22]]}, {"site": "O2", "mean": -1.49, "tensor": [[-1.47, -0.13, 0.65], [-0.05, -1.03, 0.16], [0.51, 0.13, -1.97]]}, {"site": "O3", "mean": -1.72, "tensor": [[-0.74, 0.07, 0.18], [0.18, -1.85, -1.16], [0.21, -1.17, -2.59]]}, {"site": "O4", "mean": -1.49, "tensor": [[-0.93, -0.17, 0.08], [-0.17, -1.52, 0.42], [0.25, 0.56, -2.02]]}, {"site": "O5", "mean": -1.57, "tensor": [[-0.9, 0.11, 0.04], [0.1, -2.47, 0.65], [0.02, 0.54, -1.36]]}, {"site": "O6", "mean": -1.45, "tensor": [[-2.23, 0.2, -0.32], [0.25, -1.11, 0.09], [-0.45, 0.12, -1.01]]}, {"site": "O7", "mean": -1.62, "tensor": [[-1.73, -1.01, -0.14], [-0.97, -2.28, 0.13], [-0.13, 0, -0.85]]}, {"site": "O8", "mean": -1.47, "tensor": [[-2.25, 0.17, 0.35], [0.23, -0.93, 0.01], [0.44, 0.02, -1.21]]}, {"site": "O9", "mean": -1.64, "tensor": [[-1.78, 0.39, -0.87], [0.38, -0.96, 0.53], [-0.93, 0.47, -2.17]]}], "infrared_active_frequencies_cm-1": [66, 79, 111, 116, 148, 182, 191, 196, 210, 224, 239, 256, 264, 267, 270, 272, 288, 289, 298, 306, 307, 314, 335, 342, 353, 363, 368, 372, 376, 390, 393, 404, 419, 421, 425, 484, 494, 501, 506, 517, 528, 541, 547, 566, 569, 570, 572, 588, 602, 656, 661, 703, 711, 735, 737, 800, 803, 952, 966, 991, 1034, 1088, 1091, 1108, 1119, 1168, 1168, 1186, 1200, 1277, 1285, 1285, 1285, 1331, 1351], "permittivity_that_each_adds": [0.0, 0.02, 0.0, 0.0, 0.01, 0.0, 0.01, 0.0, 0.0, 0.0, 0.0, 0.02, 0.02, 0.01, 0.01, 0.02, 0.0, 0.0, 0.0, 0.0, 0.0, 0.01, 0.03, 0.03, 0.01, 0.01, 0.04, 0.02, 0.0, 0.05, 0.12, 0.14, 0.07, 0.03, 0.17, 0.13, 0.03, 0.12, 0.02, 0.01, 0.06, 0.03, 0.09, 0.03, 0.01, 0.02, 0.04, 0.01, 0.04, 0.01, 0.0, 0.0, 0.0, 0.0, 0.0, 0.01, 0.02, 0.06, 0.15, 0.05, 0.05, 0.03, 0.01, 0.0, 0.0, 0.0, 0.01, 0.0, 0.02, 0.04, 0.04, 0.0, 0.02, 0.01, 0.0], "other_optical_frequencies_cm-1": [82, 90, 100, 101, 105, 121, 122, 130, 165, 166, 178, 187, 222, 239, 248, 251, 266, 274, 285, 286, 292, 299, 303, 307, 334, 338, 347, 361, 366, 368, 375, 386, 388, 401, 415, 423, 427, 441, 454, 461, 483, 514, 525, 529, 550, 552, 554, 568, 584, 587, 618, 628, 642, 648, 729, 731, 761, 763, 779, 781, 899, 899, 1026, 1035, 1091, 1103, 1121, 1122, 1142, 1144, 1226, 1233, 1241, 1254, 1287, 1287, 1301, 1360], "highest_polar_longitudinal_frequency_cm-1": 1366}, "measured": ["Measured on AlP3O9 (I-43d): refractive index 1.545 (powder, at 589 nm, grain immersion).", "Measured on Al(PO3)3 (amorphous): refractive index 1.531 (at 546.1 nm)."], "ground_state": {"method": "r²SCAN", "program": "dft", "energy_above_hull_meV_per_atom": 0, "magnetic_order": "none"}, "notes_on_the_results": {"notes": ["Of the 2.08 that the ions add to the mean permittivity, 0.17 comes from the vibration at 425 cm⁻¹ (kinetic energy 51% O and 45% Al). The lowest vibration that adds 0.1 or more is at 393 cm⁻¹ (61% O and 30% Al), and adds 0.12. The polar vibrations' mean frequency, weighted by what each adds and taken over inverse squares, is 483 cm⁻¹. That leaves out those under 264 cm⁻¹, which together add only 0.09.", "The lowest optical vibration's kinetic energy is 65% O and 26% P, and the highest one's 59% O and 41% P.", "The structure's symmetry forbids piezoelectricity."]}, "run_times": {"this_property": ["r²SCAN DFPT Γ-point phonons, permittivity and Born charges with their ground state (52 atoms, 12 k-points, further k-points of its own for the field's response): 3.1 min on 16 vCPUs (AMD EPYC)."]}}